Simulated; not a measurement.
{"material": "amorphous Ge₁₅Te₄₆Se₃₉", "nominal_atomic_percent": {"Ge": 15.0, "Se": 39.0, "Te": 46.0}, "how_its_cells_were_made": "A learned potential (a NEP) cooled 6 melts of about 100 atoms (starting temperature 1200 K) at 0.7 K/ps, under 0.3 GPa, and another, PET-MAD, annealed them. VASP, in r²SCAN+rVV10 without spin, then relaxed each glass's atoms and volume at 0 K. The melts were cooled under a load, which was chosen to bring six trial glasses near their measured densities. So fast a quench leaves more disorder than a real glass has, and the composition may really crystallise or unmix.", "cell": "Number 5 of 6. One cell's values scatter about the glass's.", "atoms_in_the_cell": {"Ge": 15, "Se": 39, "Te": 46}, "structure": {"method": "A learned potential's quench, last relaxed in r²SCAN+rVV10 by our DFT code.", "cubic_cell_side_angstrom": 14.973, "positions_angstrom": {"Ge": [[11.6, 8.47, 3.23], [3.46, 4.87, 7.35], [9.03, 6.98, 9.11], [1.86, 1.09, 13.66], [14.72, 9.33, 4.67], [2.37, 14.77, 4.34], [9.76, 1.73, 6.59], [9.65, 2.24, 2.98], [13.22, 11.76, 2.37], [12.06, 7.44, 8.69], [14.23, 14.88, 3.92], [10.17, 5.83, 2.62], [7.1, 3.79, 8.41], [14.23, 3.26, 12.98], [3.03, 3.29, 4.76]], "Se": [[9.11, 4.3, 4.08], [10.36, 14.71, 13.47], [7.55, 7.82, 10.77], [0.05, 2.04, 14.86], [13.58, 8.86, 9.9], [11.21, 3.62, 6.65], [9.06, 9.24, 14.47], [2.26, 6.72, 8.23], [11.39, 10.34, 1.77], [4.24, 1.28, 4.41], [7.41, 2.13, 6.72], [12.63, 4.9, 13.58], [12.42, 9.25, 5.31], [12.75, 13.04, 4.33], [7.19, 11.08, 1.8], [7.91, 5.77, 7.4], [4.8, 3.9, 9.05], [9.8, 0.47, 4.57], [10.19, 8.69, 7.92], [10.92, 5.85, 10.05], [9.3, 7.89, 3.4], [2.01, 2.05, 11.46], [14.29, 8.39, 14.6], [9.64, 5.53, 0.32], [7.9, 2.92, 10.44], [1.19, 4.27, 12.06], [13.43, 1.56, 11.52], [1.02, 14.5, 2.36], [0.64, 7.1, 4.46], [13.42, 6.27, 7.11], [0.14, 10.32, 2.52], [13.28, 2.1, 3.86], [0.61, 0.28, 5.87], [10.62, 0.21, 8.27], [4.59, 5.04, 5.25], [7.58, 2.11, 1.81], [1.71, 3.39, 6.72], [12.48, 6.32, 2.66], [1.59, 3.59, 2.91]], "Te": [[6.73, 8.45, 14.25], [7.36, 14.7, 0.91], [7.13, 5.77, 0.42], [13.2, 13.43, 0.42], [14.3, 4.84, 9.02], [2.38, 7.56, 2.67], [3.5, 7.19, 11.78], [10.44, 8.87, 12.27], [3.98, 1.48, 0.2], [3.22, 9.04, 13.86], [4.12, 9.39, 6.15], [3.63, 12.53, 4.57], [4.11, 8.38, 8.76], [7.27, 10.09, 9.44], [6.66, 8.62, 5.46], [13.53, 10.78, 8.19], [4.14, 0.39, 8.08], [11.94, 2.39, 1.7], [11.83, 12.45, 10.95], [5.88, 14.8, 12.05], [8.16, 10.96, 5.46], [4.85, 12.88, 14.36], [0.78, 10.77, 6.57], [10.25, 13.81, 0.86], [0.64, 13.89, 9.19], [8.88, 11.56, 11.33], [3.4, 4.01, 1.16], [13.96, 6.9, 12.6], [1.69, 13.44, 13.33], [10.11, 2.29, 13.73], [4.54, 4.81, 12.77], [3.18, 11.5, 1.25], [7.35, 12.75, 7.68], [14.76, 12.45, 11.35], [10.23, 12.82, 7.37], [8.01, 14.14, 10.46], [4.13, 12.67, 7.35], [12.8, 2.5, 8.38], [4.98, 10.81, 12.47], [5.07, 9.91, 2.6], [7.57, 13.07, 3.37], [11.07, 2.45, 11.04], [7.29, 4.47, 12.62], [3.26, 14.27, 10.5], [1.18, 6.68, 0.36], [11.95, 11.0, 13.35]]}}, "density": {"method": "The volume that VASP's r²SCAN+rVV10 gave after the learned potential's quench.", "known_error": "It was about 4% under the measured density in 32 chalcogenide glasses and films.", "g_per_cm3": 4.97}, "thermal_conductivity": {"method": "Calculated by the harmonic theory of Allen and Feldman, in r²SCAN+rVV10 without spin, by our plane-wave PAW DFT code. That relaxed the cell's atoms again at its volume, to 0.003 eV/Å, and found its force constants by perturbation theory, at 300 eV and Γ. They were interpolated to 4×4×4 wavevectors, with the long-ranged forces of the Born charges. A mode's diffusivity sums its couplings to the others by the heat flux, and we gave that sum's delta function a Gaussian's standard deviation of 0.31 meV, which is four spacings of the lower half of the modes. The modes have Bose–Einstein statistics, and the structure is frozen at every temperature. Anharmonicity, the long free paths of sound waves, any electrons' heat and a film's interfaces are left out.", "known_error": "It usually reads low, and it failed its check on changes. For about 35 chalcogenide glasses and films at room temperature, it gave a median of about 0.75 of the measured value, and 0.6 to 1.15 for eight in ten. Most bulk selenides read about 0.7, as did Ge₂Sb₂Te₅, the best-measured film, while one laboratory's films and two Te-rich glasses mostly read high. It followed the changes among bulk Ge–Ga–Se glasses, but among like tellurides it did worse than assuming none. Other temperatures are unchecked, and many such glasses soften or crystallise below 600 K.", "at_300_k_w_per_m_k": 0.136, "along_x_y_and_z_at_300_k_w_per_m_k": [0.126, 0.143, 0.138], "by_temperature_w_per_m_k": {"100 K": 0.127, "150 K": 0.132, "200 K": 0.134, "250 K": 0.135, "300 K": 0.136, "400 K": 0.136, "500 K": 0.137, "600 K": 0.137}}, "dielectric_response": {"method": "Perturbation theory in r²SCAN+rVV10 by our DFT code, on one shifted k-point, with the ions' part from the harmonic modes at Γ. One soft mode can dominate that part in a cell.", "known_error": "These weren't checked against measurements, and defect levels in a quenched cell's gap can inflate them. In 99 chalcogenide cells the electronic constant was a median 6% above that of a method in VASP, and the static one 9%. In this cell, the program warned that the k-points may be too few for this response.", "electronic_dielectric_constant": 12.1, "static_dielectric_constant": 22.9, "mean_born_charges_e": {"Ge": 2.57, "Se": -1.17, "Te": 0.16}}, "run_times": ["r²SCAN+rVV10 relaxation, perturbation theory with a field and Allen–Feldman sums in our DFT code (100 atoms): 2,916 s on 16 vCPUs (AMD EPYC)."]}